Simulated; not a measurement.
{"formula": "Ba2Cd(BO3)2", "space_group": "C2/m", "property": "spin–orbit splittings at the band edges", "method": {"name": "r²SCAN with spin–orbit coupling", "program": "dft", "known_error": "In our tests on 11 semiconductors with no atom heavier than tellurium, r²SCAN's split-off energies were typically 5% under the measured ones (in Carrier and Wei, arXiv:cond-mat/0403409), while its gaps are usually too narrow, and its spin splittings have had only one test against measurement (Sakano et al., arXiv:1205.3005)."}, "notes": ["The bands, and so the gap, were made self-consistent with spin–orbit coupling, with no atom moved.", "The crystal has an inversion, which with time reversal keeps every level twofold, so no band's spins are split.", "The remaining notes are on the crystal's structure and ground state.", "The gap in r²SCAN is typically 20 to 30% too narrow, by our tests."], "structure": {"cell": {"a": 9.696, "b": 5.375, "c": 6.561, "beta": 118.63}, "sites": [["Ba", "4i", 0.2106, 0, 0.687], ["Cd", "2a", 0, 0, 0], ["B", "4i", 0.4396, 0, 0.241], ["O", "4i", 0.2816, 0, 0.1732], ["O", "8j", 0.0213, 0.278, 0.2741]], "relaxed_in": "r²SCAN", "starting_structure": "a calculated one from the Materials Project"}, "values": {"r²SCAN_gap_without_the_coupling_eV": 3.96, "r²SCAN_gap_with_the_coupling_eV": 3.96, "valence_top_at": "Γ", "conduction_bottom_at": "Γ", "valence_spin_splitting_meV": 0, "valence_spin_splitting_coefficient_α_eV_Å": 0, "conduction_spin_splitting_meV": 0, "conduction_spin_splitting_coefficient_α_eV_Å": 0}, "ground_state": {"method": "r²SCAN", "program": "dft", "energy_above_hull_meV_per_atom": 0, "magnetic_order": "none"}, "notes_on_the_results": {"notes": ["Without the coupling, neither edge is a threefold level that lies clear of the other bands, so no split-off energy is given."]}, "run_times": {"this_property": ["r²SCAN+SOC single point with band energies (11 atoms, 60 k-points, with a search for the band edges over many further k-points): 16 s on 16 vCPUs (AMD EPYC)."]}}